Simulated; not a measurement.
{"formula": "CoFeS4", "space_group": "P2_1/c", "property": "magnetocrystalline anisotropy and orbital moments", "method": {"name": "r²SCAN with spin–orbit coupling, in the projected form, by second variation, summed by tetrahedra, without the spins' canting", "program": "dft", "known_error": "On 20 ferromagnetic metals in our tests, given their measured structures and orders, it had the measured easy direction for 16 and the anisotropy constant within a factor of two for 10, but another order can reverse its sign. r²SCAN has no unique form for spins that can tilt. On 60 random magnets with small cells, in the DFT code but with smearing, older PAW data and coarser k-meshes, the spin–orbit part in its multicollinear form, which we trust less, differed from the projected form's by a median of 21%, and had the other sign for 6."}, "notes": ["The anisotropy is for 0 K, and includes the dipolar energy. We haven't tested the orbital moments against measurements.", "The remaining notes are on the crystal's structure and ground state.", "Without a U, r²SCAN can turn an insulating sulfide or selenide with moments into a metal, as r²SCAN did GaV₄S₈ in our tests, though most such metals had no gap in HSE06 either.", "r²SCAN can give a metal moments that are too large, or that the real one lacks, and can choose the wrong order."], "structure": {"cell": {"a": 5.448, "b": 5.474, "c": 5.482, "beta": 90.3}, "sites": [["Co", "2a", 0, 0, 0], ["Fe", "2d", 0.5, 0, 0.5], ["S", "4e", 0.116, 0.1094, 0.6075], ["S", "4e", 0.3912, 0.6156, 0.6153]], "relaxed_in": "r²SCAN", "starting_structure": "a calculated one from the Materials Project"}, "values": {"anisotropy_constant_MJ_per_m3": 0.13, "anisotropy_energy_meV_per_magnetic_atom": 0.065, "easy_axis": "[1 0 0.28]", "hard_axis": "[−0.28 0 1]", "direction_is_clear_of_the_k_point_error": true, "spin_magnetisation_T": 0.14, "orbital_moments_μB": {"spins along [1 0 0.28]": {"Co": 0.034, "Fe": 0.002}, "spins along b": {"Co": 0.035, "Fe": 0.007}}}, "ground_state": {"method": "r²SCAN", "program": "dft", "energy_above_hull_meV_per_atom": 20, "magnetic_order": "ferromagnetic"}, "notes_on_the_results": {"notes": ["Spin–orbit coupling is added to the collinear state by second variation. In r²SCAN the spin moments within atomic spheres are Co 1.11, Fe −0.10 μB.", "The easiest direction is [1 0 0.28]. Spins along b cost 0.065 meV per magnetic atom more, and along [−0.28 0 1], the hardest, 0.107. The barrier between the first two is K = 0.128 MJ/m³, to within about 0.003 from the k-points and how they are summed.", "In meV per magnetic atom, the energy along b less that along [1 0 0.28] is made of +0.065 from spin–orbit coupling in second variation with smearing, +0.003 from removing the smearing and −0.003 from the dipolar fields between the atoms (without a sample's shape). Half the change in each element's spin–orbit energy is Co +0.085, Fe +0.007, S −0.028. That splits what two elements cause together equally between them, and would add up to the first part if second order were exact.", "Orbital moments are means over a site's atoms, projected on orthogonalised (Löwdin) atomic orbitals, in second variation, and positive where parallel to the atom's spin.", "The anisotropy field 2|K|/M would be 2.26 T and the hardness 2.81, but no field, magnetic hardness or energy product is given as a value where μ₀M is under 0.2 T.", "The dipolar part is summed over the spin density of the run without spin–orbit coupling. It leaves out each atom's field on itself, taking an atom to be all the points that lie nearest to it.", "In its projected form, r²SCAN sees the spin density only along the direction that is being tested, so a tilt of the spins away from that direction has no exchange field. Symmetry lets the spins cant when they lie along some of these directions. The projected form leaves out the energy of that canting, which can exceed the whole anisotropy, and reverse its sign.", "The finest k-mesh has 2,000 points. The directions' energies are summed on it by tetrahedra, which have no smearing but converge more slowly with the k-mesh. The density, the spin and orbital moments and the elements' shares have a Gaussian smearing of 0.1 eV. The PAW data and the cutoff, of 561 eV, are the defaults of the DFT code."]}, "run_times": {"this_property": ["r²SCAN single point (12 atoms, 250 k-points, spin-polarised): 48 s on 4 vCPUs (Intel Xeon).", "NumPy and SciPy, dipolar sum over the spin density: 9 s on 4 vCPUs (Intel Xeon).", "r²SCAN single point with force-theorem magnetic anisotropy, continued from the converged state (12 atoms, 250 k-points, 2,000-point k-mesh for the non-self-consistent bands, spin-polarised): 6.8 min on 4 vCPUs (Intel Xeon).", "Together these used 31 vCPU-minutes."]}}